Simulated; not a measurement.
{"formula": "LuY3O6", "space_group": "C2", "property": "relaxed structure and formation energy", "method": {"name": "r²SCAN", "program": "dft", "known_error": "On oxides and halides in our tests, it missed measured formation enthalpies by 0.07 eV per atom and volumes by 1% on average. Its competing phases and elements may have used any of our builds. Put on one zero, their energies agreed within 0.13 meV per atom in nine of ten, but about one magnetic run in fifty ended in another state."}, "notes": ["A learned potential took the relaxation's first steps, and DFT finished it. No distortion of lower symmetry was looked for, except any that an order of spins or orbitals brings, so the crystal may be unstable against one.", "The hull is built from a list of measured and predicted phases of these elements, in the same method. Most of those were relaxed by a learned potential and then loosely by DFT, which in a few left the potential's cell as it was.", "In our tests the cohesive energies of 22 transition metals missed by 0.4 eV per atom on average, and a compound carries its elements' errors in proportion.", "A label such as Lu1 counts that element's sites, in the structure's order.", "The formation energy is relative to hcp Lu (ferromagnetic in r²SCAN, unlike the real metal; the moments lower that metal by about 25 meV per Lu atom), hcp Y (ferromagnetic in r²SCAN, unlike the real metal; the moments lower that metal by about 40 meV per Y atom) and O₂ molecules.", "The gap in r²SCAN is typically 20 to 30% too narrow, by our tests."], "structure": {"cell": {"a": 14.913, "b": 10.548, "c": 10.543, "beta": 134.99}, "sites": [["Lu", "2a", 0, 0, 0], ["Lu", "2a", 0, 0.498, 0], ["Lu", "4c", 0.249, 0.2819, 0.2166], ["Y", "2b", 0, 0.0636, 0.5], ["Y", "2b", 0, 0.5656, 0.5], ["Y", "4c", 0.0009, 0.2808, 0.2478], ["Y", "4c", 0.0005, 0.7827, 0.7504], ["Y", "4c", 0.2174, 0.5319, 0.4671], ["Y", "4c", 0.2187, 0.0319, 0.969], ["Y", "4c", 0.249, 0.7819, 0.2809], ["O", "4c", 0.0959, 0.6501, 0.2038], ["O", "4c", 0.0981, 0.4119, 0.4879], ["O", "4c", 0.0995, 0.1517, 0.995], ["O", "4c", 0.1017, 0.9104, 0.7087], ["O", "4c", 0.128, 0.9249, 0.2778], ["O", "4c", 0.1285, 0.423, 0.9793], ["O", "4c", 0.1301, 0.1409, 0.4787], ["O", "4c", 0.1305, 0.6427, 0.7814], ["O", "4c", 0.1395, 0.8818, 0.0202], ["O", "4c", 0.1409, 0.1842, 0.7626], ["O", "4c", 0.1417, 0.3798, 0.2587], ["O", "4c", 0.1432, 0.6863, 0.5239]], "relaxed_in": "r²SCAN", "before_relaxation": {"source": "a guess, made by putting other elements into another crystal's structure, and relaxing or resizing it with learned potentials", "space_group": "C2", "cell": {"a": 14.914, "b": 10.545, "c": 10.545, "beta": 134.99}, "sites": [["Lu", "2a", 0, 0, 0], ["Lu", "2a", 0, 0.4974, 0], ["Lu", "4c", 0.2488, 0.281, 0.2166], ["Y", "2b", 0, 0.0627, 0.5], ["Y", "2b", 0, 0.5651, 0.5], ["Y", "4c", 0.0004, 0.2806, 0.2472], ["Y", "4c", 0.0005, 0.7822, 0.7505], ["Y", "4c", 0.2176, 0.5312, 0.467], ["Y", "4c", 0.2186, 0.0312, 0.9688], ["Y", "4c", 0.249, 0.7815, 0.281], ["O", "4c", 0.0963, 0.6492, 0.2041], ["O", "4c", 0.0978, 0.4116, 0.4873], ["O", "4c", 0.0998, 0.1508, 0.9952], ["O", "4c", 0.1017, 0.9094, 0.7086], ["O", "4c", 0.1279, 0.9246, 0.2774], ["O", "4c", 0.1288, 0.4225, 0.9801], ["O", "4c", 0.1298, 0.1405, 0.478], ["O", "4c", 0.1305, 0.642, 0.7817], ["O", "4c", 0.1395, 0.8812, 0.0202], ["O", "4c", 0.1411, 0.1835, 0.7624], ["O", "4c", 0.1415, 0.3788, 0.2583], ["O", "4c", 0.1433, 0.6856, 0.5243]]}}, "values": {"formation_energy_eV_per_atom": -3.867, "energy_above_hull_meV_per_atom": 2, "cohesive_energy_eV_per_atom": 7.24, "band_gap_eV": 4.5, "gap_is_direct": false, "least_direct_gap_eV": 4.51, "density_g_per_cm3": 6.09, "volume_Å3_per_atom": 14.66, "magnetic_order": "none", "dimensions_of_bonding": 3, "is_polar": true, "nearest_neighbours_Å": {"Lu–O": 2.2, "Y–O": 2.23}, "neighbours": {"Lu1, Lu2 and Lu3": "6 O at 2.20 to 2.31 Å", "Y1, Y2, Y3, Y4, Y5, Y6 and Y7": "6 O at 2.23 to 2.35 Å", "O1, O4, O5 and O12": "1 Lu at 2.21 to 2.22 Å and 3 Y at 2.24 to 2.34 Å", "O2, O7 and O10": "4 Y at 2.23 to 2.34 Å", "O3": "2 Lu at 2.21 and 2.23 Å and 2 Y at 2.29 and 2.35 Å", "O6 and O11": "2 Lu at 2.20 to 2.31 Å and 2 Y at 2.25 to 2.27 Å", "O8 and O9": "3 Y at 2.23 to 2.27 Å and 1 Lu at 2.30 to 2.31 Å"}, "shortest_distances_of_other_pairs_Å": {"Lu–Y": 3.47, "Y–Y": 3.49, "Lu–Lu": 3.49}, "lowest_mixture_of_other_formulas": [{"formula": "Y2O3", "space_group": "Ia-3", "share_of_atoms": 0.75, "formation_energy_eV_per_atom": -3.871, "structure_is_from": "the Materials Project"}, {"formula": "Lu2O3", "space_group": "Ia-3", "share_of_atoms": 0.25, "formation_energy_eV_per_atom": -3.86, "structure_is_from": "the Materials Project"}], "energy_above_that_mixture_meV_per_atom": 2}, "notes_on_the_results": {"notes": ["Through its 6 O, Lu1 shares edges with 6 Y, and corners with 2 Lu (Lu–O–Lu 128°) and 4 Y. Through its 6 O, Lu2 shares edges with 2 Lu and 4 Y, and corners with 6 Y. Through its 6 O, Lu3 shares edges with 1 Lu and 5 Y, and corners with 1 Lu (Lu–O–Lu 128°) and 5 Y. Through its 6 O, each Y shares edges with 0 to 3 Lu and 3 to 6 Y, and corners with 0 to 3 Lu and 3 to 6 Y (Y–O–Y 122 to 125°).", "Another structure of this formula, one built by analogy in space group P1, lies 1 meV per atom above the crystal, which counts as a tie, and has nearly the same volume.", "The relaxed crystal is itself among the listed phases, one built by analogy with a form of DyY₃O₆.", "No moments survive from a start with parallel spins.", "The band gap is indirect, from a point near k = (0, 0.38, 0) to Γ. At their nearest, the two edges' k-points lie 0.23 Å⁻¹ apart. The least direct gap lies at Γ. Here k is in the reciprocal axes of the conventional cell."]}, "run_times": {"relaxation_and_ground_state": ["The learned potential PET-MAD, first guess at the structure, which DFT may not use (40 atoms): 14 s on 4 vCPUs (AMD EPYC).", "r²SCAN single point, 2 runs (40 atoms): 31 s (24 k-points, spin-polarised) and 37 s (4×4×4 k-mesh) on 16 vCPUs (AMD EPYC).", "r²SCAN relaxation (40 atoms, 24 k-points, 4 steps): 27 s on 16 vCPUs (AMD EPYC).", "r²SCAN single point with band energies, 3 runs (40 atoms, 24 k-points): from 31 s (bands at 17 k-points) to 60 s (bands at 69 k-points) on 16 vCPUs (AMD EPYC), summing to 2.1 min.", "Together these used 60 vCPU-minutes."]}}